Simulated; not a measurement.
{"formula": "CaCoN", "space_group": "P4_2/mmc", "property": "surface energy and band edges", "of": {"face": "(0 0 1)", "termination": "half a plane of Ca, with CoN at 1.77 Å beneath it as cut"}, "method": {"name": "r²SCAN on a slab, with HSE06 for the band edges that are marked so", "program": "dft", "known_error": "Magnets with a gap are untested, and on ten faces of other crystals ionisation energies were on average 0.8 eV too low in r²SCAN and 0.4 eV off in HSE06, and up to 1.7 and 1.1 too low."}, "notes": ["Those differ slightly, which adds to the error of any difference between the runs, and can by itself fail a check.", "The slab was started in the crystal's magnetic order, and no other was tried at the face.", "The band edges are the crystal's own, and leave out the face's states in the gap.", "The moments are sizes, for each element's outermost atoms, however deep those lie. Each is within a sphere whose radius is about 0.4 of its atom's shortest bond, so a change in that bond at the face changes the value by that alone.", "The cut leaves half of one plane on each side, and a face that ends in a whole plane can have very different values.", "The cut breaks 15.8 Ca–N (2.51 Å) bonds per nm², besides 31.7 Ca–Co (3.07 Å) contacts, for the two new faces together.", "The slab's atoms weren't shaken in DFT, so any distortion that orders the orbitals at the face may have been missed. In our tests with a U on six faces whose ions have a choice of orbitals, shaking lowered two surface energies, by 12 and 23%.", "The slab is bare and stoichiometric. A learned potential (PET-OMat) chose its cut and starting positions, from which r²SCAN relaxed it, with its middle held. A reconstruction may have been missed.", "The remaining notes are on the crystal's structure and ground state.", "r²SCAN can choose the wrong magnetic order, or give one to a crystal that really has none."], "caution": "Some of these results are doubtful; see the notes after them.", "values": {"surface_energy_J_per_m2": 1.37, "ionisation_energy_eV": 1.27, "electron_affinity_eV": 1.07, "ionisation_energy_hse06_eV": 1.02, "electron_affinity_hse06_eV": 0.28, "empty_surface_states_below_conduction_bottom_eV": 0.25, "tensile_surface_stress_averaged_over_directions_N_per_m": -0.2, "outer_atoms_move_out_from_slab_middle_A": {"Ca": -0.27}, "moment_within_spheres_of_topmost_atoms_μB": {"Co": 1.46}, "their_moment_within_spheres_in_the_crystal_μB": {"Co": 1.4}}, "structure": {"cell": {"a": 3.553, "c": 7.074}, "sites": [["Ca", "2e", 0, 0, 0.25], ["Co", "2b", 0.5, 0.5, 0], ["N", "2c", 0, 0.5, 0]], "relaxed_in": "r²SCAN", "starting_structure": "a calculated one, made by putting other elements into a structure from the Materials Project or the Crystallography Open Database and relaxing it with the learned potential PET-OMat", "slab": {"atoms": 36, "thickness_A": 21.2, "surface_cell": {"a": 5.03, "b": 5.03, "gamma": 90.0}}}, "ground_state": {"method": "r²SCAN", "program": "dft", "energy_above_hull_meV_per_atom": 0, "magnetic_order": "antiferromagnetic"}, "notes_on_the_results": {"notes": ["The ionisation energy lies outside the usual range, so it may be wrong.", "The lowest of the face's empty states lies only 1.32 eV under the vacuum level, and so may reach well outside the face.", "HSE06 changes the step in potential across the face by 0.6 eV, far more than usual, so its band edges are less sure.", "The remaining notes are on the crystal's structure and ground state.", "Calculated moments can open a gap as narrow as this crystal's in one that is really a metal, as r²SCAN's do in TaSe₂, though a real gap may also be wider."]}, "run_times": {"this_property": ["The learned potential PET-OMat, first guess at the structure, which DFT may not use (12 atoms): 15 s on 4 vCPUs (AMD EPYC).", "The learned potential PET-OMat, screening and relaxations of candidate slabs, 3 runs (at most 96 atoms): from 2.0 min (1 face) to 7.0 min (12 faces) on 16 vCPUs (AMD EPYC), summing to 11 min.", "r²SCAN relaxation in a fixed cell (24 atoms, 25 k-points, spin-polarised, cell with vacuum, 6 steps): 98 s on 4 vCPUs (Intel Xeon 6975P-C).", "r²SCAN relaxation in a fixed cell, 7 runs (spin-polarised, cell with vacuum): from 66 s (36 atoms, 25 k-points, 2 steps) to 20 min (144 atoms, 6 k-points, 6 steps) on 16 vCPUs, summing to 56 min.", "r²SCAN relaxation in a fixed cell (36 atoms, 16 k-points, spin-polarised, cell with vacuum, 6 steps): 13 s on one H100 GPU.", "r²SCAN single point, 6 runs (spin-polarised): from 22 s (12 atoms, 180 k-points) to 3.4 min (24 atoms, 132 k-points) on 4 vCPUs, summing to 8.6 min.", "r²SCAN single point, 13 runs (spin-polarised): from 55 s (12 atoms, 1,216 k-points) to 32 min (144 atoms, 12 k-points, cell with vacuum) on 16 vCPUs, summing to 95 min.", "r²SCAN single point (36 atoms, 16 k-points, spin-polarised, cell with vacuum): 8 s on one H100 GPU.", "r²SCAN single point with band energies, 3 runs (spin-polarised, cell with vacuum): from 2.1 min (36 atoms, 36 k-points, bands at 28 k-points) to 38 min (144 atoms, 12 k-points, bands at 17 k-points) on 16 vCPUs (AMD EPYC), summing to 47 min.", "r²SCAN single point with band energies, 2 runs (12 atoms, bands at 1 k-point, spin-polarised): 8 s (32 k-points) and 10 s (108 k-points) on 4 vCPUs (AMD EPYC).", "HSE06 single point with band energies, 2 runs (12 atoms, 32 k-points, bands at 3 k-points, spin-polarised): 23 to 24 s each on 16 vCPUs (AMD EPYC).", "PBEsol+U single point, 2 runs (12 atoms, 18 k-points, spin-polarised): 5 to 6 s each on 4 vCPUs (AMD EPYC).", "PBEsol+U search for the lowest filling of the orbitals (12 atoms, 18 k-points, spin-polarised, light settings): 12 s on 4 vCPUs (AMD EPYC).", "HSE06 single point with band energies (12 atoms, 32 k-points, bands at 3 k-points, spin-polarised): 74 s on 16 vCPUs (AMD EPYC).", "HSE06 single point, 2 runs (spin-polarised, cell with vacuum): 3.9 min (24 atoms, 16 k-points) and 7.5 min (36 atoms, 9 k-points) on 16 vCPUs (AMD EPYC).", "HSE06 single point (96 atoms, 4 k-points, spin-polarised, cell with vacuum): 13 min on 32 vCPUs (Intel Xeon).", "r²SCAN single point (60 atoms, 16 k-points, spin-polarised, cell with vacuum): 45 min on 32 vCPUs (Intel Xeon).", "r²SCAN single point (60 atoms, 64 k-points, spin-polarised, cell with vacuum): 71 min on 16 vCPUs (AMD EPYC).", "HSE06 single point, with its SCF unconverged (48 atoms, 9 k-points, spin-polarised, cell with vacuum): 9.8 min on 16 vCPUs (AMD EPYC).", "HSE06 single point, unfinished (48 atoms, 9 k-points, spin-polarised, cell with vacuum): 5.0 h on 16 vCPUs (AMD EPYC).", "Together these used 193 vCPU-hours and 20 s of an H100.", "These runs were for 4 cuts of its faces together."]}}